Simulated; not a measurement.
{"formula": "La2NiSnO6", "space_group": "R-3", "property": "magnetic ordering temperature, exchange couplings and magnons", "method": {"name": "r²SCAN+U (U = 2.4 eV on Ni) fit to collinear orders' energies, with a classical Monte Carlo", "program": "The DFT code and UppASD 6.0.2", "known_error": "On oxides and fluorides with a U it was mostly too low, and came within a quarter of the measured ordering temperature for 7 of 9 in our first test but only 1 of 11 in a second, where it gave 0.1 to 2 times the measured one, and it was far too high for a ferromagnetic iodide."}, "notes": ["These values belong to the calculated collinear order, which may well not be the real one, and another order would have others.", "The couplings are from the energies of collinear orders, with the relaxed crystal held. 12 runs were made, in cells of up to 40 atoms. The k-meshes have 16 to 36 points.", "The model leaves out anisotropy, which can hold a collinear order against a small gain.", "The Curie–Weiss temperature is much rougher than an ordering temperature, and can have the wrong sign where couplings compete.", "A coupling's neighbours are the number of such pairs that an atom of its first site has, on average.", "With the same couplings, quantum spins S would have mean-field and Curie–Weiss temperatures (S + 1)/S times as large as these classical ones.", "With a U the couplings and magnons may still be too strong. Classical spins order too low, which can hide that in the temperature.", "The values leave out spin–orbit coupling.", "The remaining notes are on the crystal's structure and ground state.", "In our tests on oxides of divalent Mn or Ni, the gap in r²SCAN with a U was mostly too narrow, by up to 1.8 eV.", "r²SCAN+U can choose the wrong magnetic order, or give one to a crystal that really has none."], "caution": "Some of these results are doubtful; see the notes after them.", "values": {"neel_temperature_K": null, "mean_field_temperature_K": null, "curie_weiss_temperature_K": -33, "model_keeps_the_order": false, "magnon_bandwidth_meV": null, "mean_spins_with_what_they_induce_μB": {"Ni": 2.0}, "chief_couplings": [{"pair": "Ni–Ni", "distance_Å": 5.61, "neighbours": 6, "spins": "67% opposed", "J_meV": -0.94}, {"pair": "Ni–Ni", "distance_Å": 5.72, "neighbours": 6, "spins": "67% opposed", "J_meV": -0.52}, {"pair": "Ni–Ni", "distance_Å": 8.01, "neighbours": 6, "spins": "parallel", "J_meV": 0.03}]}, "structure": {"cell": {"a": 5.72, "c": 13.615}, "sites": [["La", "6c", 0, 0, 0.249], ["Ni", "3a", 0, 0, 0], ["Sn", "3b", 0, 0, 0.5], ["O", "18f", 0.0032, 0.4174, 0.2503]], "relaxed_in": "r²SCAN+U (U = 2.4 eV on Ni)", "starting_structure": "a calculated one from the Alexandria database"}, "ground_state": {"method": "r²SCAN+U", "program": "dft", "energy_above_hull_meV_per_atom": 20, "magnetic_order": "antiferromagnetic"}, "notes_on_the_results": {"notes": ["They are fitted to E = −Σ J e·e over pairs of unit vectors, so a positive J favours parallel spins. There are 3 couplings, out to 8.0 Å, which take in those of longer bonds. The fit misses the energies by 0.01 meV per spin, where those energies span 5.8 meV per spin.", "All of one atom's couplings add up to: Ni +3.09 meV. In such a sum each counts as positive where it favours this order. In the model, parallel spins lie 5.8 meV per spin above this order, with the structure held.", "Cooled in UppASD, the model ends in a spiral or canted state, 0.11 meV per spin below this order. That gain is 6.6% of the cooled state's energy. In that state the Ni–Ni pairs at 5.61 Å that are parallel in this order have a mean cosine of 0.00, and the Ni–Ni pairs at 5.72 Å that are opposed in this order have a mean cosine of −0.50.", "In a classical Monte Carlo (UppASD) the cooled state orders at 4.3 K, against 13 K in mean field. Since that state isn't the collinear order that was calculated, neither of its temperatures is given as a value. In one direction the order has next to no stiffness, so the Monte Carlo's figure depends much on the shape of the sample that was simulated, and isn't given as a value.", "The remaining notes are on the crystal's structure and ground state.", "Another structure of this formula, one from Alexandria in space group P2_1/c, lies 16 meV per atom below the crystal.", "In rougher runs, whose k-points may differ, another magnetic order lies only 0.4 meV per Ni above the one that is given, and has a gap in r²SCAN+U that is about 0.4 eV wider."]}, "run_times": {"this_property": ["r²SCAN+U single point, 10 runs (spin-polarised): from 9 s (20 atoms, 36 k-points) to 17 s (40 atoms, 16 k-points) on 16 vCPUs (AMD EPYC), summing to 2.1 min.", "r²SCAN+U single point, 2 runs (20 atoms, 32 k-points, spin-polarised): 12 s each on 4 vCPUs (AMD EPYC).", "UppASD, classical Heisenberg Monte Carlo temperature scan with the model's ground state (2 spins and 18 couplings per cell, supercells of some thousands of spins): 36 s on 16 vCPUs (AMD EPYC).", "Together these used 45 vCPU-minutes."]}}